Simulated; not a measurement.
{"formula": "TiCu", "space_group": "Pm-3m", "property": "optical response and colour of a metal", "method": {"name": "r²SCAN", "program": "dft", "known_error": "In our tests on 21 metals, its reflectance near 633 nm missed the measured one by 4 percentage points in the median, but by 19 to 28 in copper, TiN and AuAl₂, and in an earlier test by 38 in VN."}, "notes": ["The spectrum is that of independent particles, without local fields or spin–orbit coupling. The free electrons' damping isn't calculated, but taken as 0.1 eV. The transitions between bands are smeared by 0.1 eV, and their lifetimes, which would smooth peaks and dips, are left out.", "A reflectance is a flat surface's at normal incidence, and the colour is that of its mirror reflection in daylight. They and ε are means over polarisations. The film is free-standing and has that mean ε, and the sunlight is AM1.5G. The sphere is far smaller than the wavelength, and a value for a range is a mean over photon energy. The dip is the lowest clear local minimum from 390 to 750 nm, and its place is only rough.", "r²SCAN puts the filled d bands of Cu too high, so any transitions from them begin too low, in a true metal by some tenths of an eV. These are the figures of the magnetic order that is given, and can change much with that order. The plasma energy and colour can be far off if the moments are false.", "The lowest plasmon is taken as the first energy at which ε₁ rises through zero with an ε₂ under 2, or under 5 if that zero is sharp. The strongest peak of energy loss can lie far higher.", "The remaining notes are on the crystal's structure and ground state.", "r²SCAN can give a metal moments that are too large, or that the real one lacks, and can choose the wrong order."], "caution": "The crystal's structure or ground state is in some doubt; see the notes after the results.", "values": {"unscreened_plasma_energy_of_free_electrons_eV": 4.23, "lowest_plasmon_eV": 7.08, "interband_onset_eV": null, "reflectance_percent": {"450 nm": 42, "550 nm": 49, "633 nm": 46, "650 nm": 46}, "permittivity_at_633_nm": {"ε1": 1.9, "ε2": 14}, "dip_in_reflectance": {"wavelength_nm": 720, "reflectance_percent": 45}, "interband_ε2": {"0.5 eV": 80, "0.75 eV": 52, "1 eV": 24, "1.25 eV": 15, "1.5 eV": 11, "2 eV": 14, "3 eV": 10, "5 eV": 15}, "colour_CIELAB": {"L*": 74, "a*": -3, "b*": 6, "C*": 7}, "sunlight_absorbed_by_an_opaque_piece_percent": 44, "daylight_through_a_10_nm_film_percent": 31, "absorption_of_a_small_sphere_in_water_um2_per_um3": {"400 to 700 nm": 19, "700 to 1350 nm": 8.5}, "mean_interband_ε2_from_800_to_2500_nm": 33}, "structure": {"cell": {"a": 3.063}, "sites": [["Ti", "1a", 0, 0, 0], ["Cu", "1b", 0.5, 0.5, 0.5]], "relaxed_in": "r²SCAN", "starting_structure": "a calculated one from the Alexandria database"}, "ground_state": {"method": "r²SCAN", "program": "dft", "energy_above_hull_meV_per_atom": 54, "magnetic_order": "ferromagnetic"}, "notes_on_the_results": {"notes": ["The mean ε₁ first rises through zero at 1.66 eV, but with an ε₂ of 12 that is too damped to count as a plasmon. The lowest zero that is sharp, or has little loss, is the plasmon at 7.08 eV.", "Up to 8 eV, the mean ε₂ of the transitions between bands has local peaks of 15 at 2.1 eV, 11 at 3.9 eV, 15 at 5.0 eV and 11 at 7.7 eV. It is already over 1 at 0.3 eV, the lowest energy that is looked at, so no onset is given. A clear window, in which it stays under 1 just above the plasmon, is looked for only where the plasmon lies under 5 eV.", "Between 0.5 and 5 eV, a small sphere of it in water absorbs with its most prominent peak at 4.12 eV, where its cross-section for each volume is 38 μm² per μm³ and ε is 1.5 + 9.0i. The sphere's plasmon needs ε₁ near −3.5 and a small ε₂.", "The remaining notes are on the crystal's structure and ground state.", "The crystal lies 54 meV per atom above another structure of this formula, a measured one (COD 1524654) in space group P4/nmm."]}, "run_times": {"this_property": ["r²SCAN single point with independent-particle optics (2 atoms, 6,750 k-points, 32 bands, k·p interpolation between the k-points, spin-polarised): 39 s on 4 vCPUs (Intel Xeon)."]}}